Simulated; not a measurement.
{"formula": "Li7NpS6", "space_group": "R3", "property": "refractive index and optical absorption", "method": {"name": "r²SCAN by independent particles, moved to HSE06's gap, without excitons, local fields, phonons or spin–orbit coupling", "program": "dft", "known_error": "In our test on PbTe, whose gap spin–orbit coupling nearly closes, this method falsely made it a solar cell of 28% efficiency."}, "notes": ["Spin–orbit coupling, which is left out, splits a partly filled f shell, and may change the gap and this spectrum markedly.", "The onsets share the error of HSE06's gap. We have no test on such magnets, and in our tests on four magnetic dioxides of actinides HSE06 missed the measured gap by 0.3 eV on average.", "Coordinates of k are in the reciprocal axes of the conventional cell.", "The remaining notes are on the crystal's structure and ground state.", "A partly filled 5f shell has several states in r²SCAN, and a calculation can end in one that is up to 0.1 eV per atom above the lowest, with another gap and another ranking of the magnetic orders.", "The ground state's moments on neptunium are the spins alone, without the orbital moments that spin–orbit coupling brings. The real moments on neptunium, and their order, may be quite different, or they may vanish.", "r²SCAN puts the filled 5f levels of neptunium too high and the empty ones too low, so the real gap may be much wider than r²SCAN's.", "With spin–orbit coupling a gap in r²SCAN is usually too narrow, so it needn't be nearer the real one than the gap without.", "r²SCAN can choose the wrong magnetic order, or give one to a crystal that really has none."], "caution": "Some of these results are doubtful; see the notes after them.", "values": {"refractive_index_at_long_wavelengths": 2.25, "electronic_permittivity": 5.07, "refractive_index_at_589_nm": 2.49, "refractive_index_at_589_nm_by_polarisation": {"across c": 2.4, "along c": 2.66}, "birefringence_at_long_wavelengths": 0.064, "birefringence_at_589_nm": 0.262, "abbe_number": null, "onset_of_direct_absorption_at_1_per_μm_eV": 2.02, "onset_above_band_gap_eV": 0.04, "onset_of_direct_absorption_at_10_per_μm_eV": 2.63, "direct_absorption_at_589_nm_per_μm": 3.7, "efficiency_of_an_ideal_solar_cell_0.5_μm_thick_by_direct_absorption_percent": 21.5}, "structure": {"cell": {"a": 6.924, "c": 18.741}, "sites": [["Li", "3a", 0, 0, 0], ["Li", "9b", 0.0049, 0.7096, 0.5545], ["Li", "9b", 0.0091, 0.3691, 0.458], ["Np", "3a", 0, 0, 0.3396], ["S", "9b", 0.034, 0.6766, 0.0886], ["S", "9b", 0.0401, 0.3428, 0.9243]], "relaxed_in": "r²SCAN", "starting_structure": "a calculated one from the Alexandria database"}, "ground_state": {"method": "r²SCAN", "program": "dft", "energy_above_hull_meV_per_atom": 58, "magnetic_order": "ferromagnetic", "kind_of_order_is_decided_in_this_method": false}, "notes_on_the_results": {"notes": ["Spin–orbit coupling takes much of r²SCAN's gap, so this spectrum, which lacks it, may be far from the real one.", "Every transition is moved up by 1.11 eV, which makes the least direct gap 2.02 eV, as in HSE06. The band gap in HSE06 is 1.97 eV, and without phonons nothing is absorbed between the two.", "The transition across r²SCAN's least direct gap, at a point near k = (0.37, 0.23, 0.4), is weak: its Kane energy 2|p|²/m is 0.03 eV, as a mean over polarisations (0.04 across c and 0.00 along c). The first transition at that point whose mean Kane energy is 1 eV or more lies 2.90 eV higher.", "Up to 9 eV, the mean ε₂, smoothed by 0.1 eV, has peaks of 3.0 at 3.0 eV, 3.4 at 3.6 eV, 3.7 at 4.9 eV and 4.9 at 6.6 eV.", "Light of 589 nm lies above the direct gap, so the index there is the real part of a complex one, which we haven't tested and which can change fast with the wavelength. The mean index rises by 0.2498 from 656 to 486 nm, for an Abbe number of 6.0, which doesn't count, since the crystal absorbs at or near those wavelengths.", "Sunlight (AM1.5G) offers 15.2 mA/cm² above the band gap of 1.97 eV, of which a film 500 nm thick on a mirror, with no reflection at its front, absorbs 13.9. With only the radiative loss of a perfect absorber with that gap, a film's efficiency would be 21.5%. That is as uncertain as the absorption near the edge.", "The shift exceeds the gap that it corrects, so the strength of the absorption near the edge is uncertain. Where that absorption is strong, the index is uncertain too, even at long wavelengths. In a magnet one shift for all transitions is crude, and those within an ion's own shell, which colour many such crystals, are missing. With Np, spin–orbit coupling could lower the edge by anything from almost nothing to about 1.2 eV, and no value from this spectrum is corrected for that. If p, d or f levels of Np form a band edge, spin–orbit coupling mixes them, which can brighten a weak or forbidden transition, though not one that parity forbids. r²SCAN misplaces the f levels of Np, so the transitions from or to them are unreliable.", "The remaining notes are on the crystal's structure and ground state.", "The magnetic order is undecided, since the lowest states are too close to rank with confidence.", "The gap depends on the order: in r²SCAN and on the same k-points, another state, with opposed spins and no net moment, has a gap that is 0.06 eV wider."]}, "run_times": {"this_property": ["HSE06 single point with band energies, 2 runs (14 atoms, 3×3×3 k-mesh, bands at 6 k-points, spin-polarised): 2.8 to 6.6 min each on 16 vCPUs (Intel Xeon).", "PBEsol+U single point, 4 runs (14 atoms, 16 k-points, spin-polarised): 14 to 79 s each on 4 vCPUs (Intel Xeon), summing to 3.0 min.", "PBEsol+U search for the lowest filling of the orbitals (14 atoms, 16 k-points, spin-polarised, light settings): 4.5 min on 4 vCPUs (Intel Xeon).", "r²SCAN single point with independent-particle optics, 2 runs (14 atoms, 200 k-points, spin-polarised): 62 s (1 k-point for the optics, 32 empty bands) and 6.6 min (64 empty bands, k·p interpolation between the k-points) on 16 vCPUs (Intel Xeon).", "Together these used 5.0 vCPU-hours."]}}